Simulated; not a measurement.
{"formula": "UFe4Al8", "space_group": "I4/mmm", "property": "magnetic ground state among collinear orders", "method": {"name": "r²SCAN", "program": "dft", "known_error": "On compounds of Ce, Yb and the actinides in our tests, it told rightly whether a magnet has a net moment or is an antiferromagnet in 29 of 41, and gave moments to 30 of 43 that have no magnetic order."}, "notes": ["The moments are spins alone, and a site's is that within a sphere whose radius is about 0.4 of its atom's shortest bond.", "The values with spin–orbit coupling rest on a further run, with no atom moved and the spins started along c. All the others leave it out.", "The polarisation is averaged over about 0.1 eV.", "Moments that are too large can reverse the polarisation's sign, as they do in iron.", "A partly filled 5f shell has several states in r²SCAN, and a calculation can end in one that is up to 0.1 eV per atom above the lowest, with another gap and another ranking of the magnetic orders. In our tests, r²SCAN's volumes for metals with moments on uranium ran from 4% too small to 7% too large.", "The moments on uranium are the spins alone, without the orbital moment, which opposes the spin and is usually as large or larger. The real moments on uranium, and their order, may be quite different, and in many such metals they vanish.", "The fillings of the 5f orbitals in these states weren't compared, so some of the difference between them may not be a coupling of the spins.", "In our tests r²SCAN made most magnetic metals' net moments too large, a few by over half. A weak moment can be several times too large, and even a large one may not be real.", "DFT can miss strong correlation in the 5f bands of uranium, so the real states at the Fermi level may be quite different."], "caution": "Some of these results are doubtful; see the notes after them.", "values": {"magnetic_order": "ferrimagnetic", "kind_of_order_is_decided_in_this_method": false, "net_moment_μB_per_formula_unit": 2.08, "magnetisation_T": 0.13, "site_moments_μB": {"U": 2.15, "Fe": [2.03, -2.22]}, "spin_polarisation_at_fermi_level_percent": 9, "with_spin_orbit": {"sizes_of_spin_moments_μB": {"U": 1.95, "Fe": {"from": 2.05, "to": 2.2}}, "net_spin_moment_μB_per_formula_unit": 1.93}, "without_it_on_the_same_k_points": {"sizes_of_spin_moments_μB": {"U": 2.15, "Fe": {"from": 2.04, "to": 2.21}}, "net_spin_moment_μB_per_formula_unit": 2.1}, "list_of_orders": [{"order": "the ground state's order (spins opposed in none of the Fe–Fe pairs at 2.48 Å, half of the Fe–U pairs at 3.34 Å, all of the Fe–Fe pairs at 4.38 Å and half of the Fe–U pairs at 4.84 Å)", "energy_meV_per_magnetic_atom": -23}, {"order": "Fe opposed to U (spins opposed in none of the Fe–Fe pairs at 2.48 Å, all of the Fe–U pairs at 3.34 Å, none of the Fe–Fe pairs at 4.38 Å and all of the Fe–U pairs at 4.84 Å)", "energy_meV_per_magnetic_atom": -15.4}, {"order": "spins opposed in none of the Fe–Fe pairs at 2.48 Å, half of the Fe–U pairs at 3.34 Å, half of the Fe–Fe pairs at 4.38 Å and half of the Fe–U pairs at 4.84 Å", "energy_meV_per_magnetic_atom": -7.4}, {"order": "parallel spins", "energy_meV_per_magnetic_atom": 0}, {"order": "spins opposed in all of the Fe–Fe pairs at 2.48 Å, half of the Fe–U pairs at 3.34 Å, all of the Fe–Fe pairs at 4.38 Å and half of the Fe–U pairs at 4.84 Å", "energy_meV_per_magnetic_atom": 162}]}, "measured": ["The measured ordered moment of its Fe atoms is 1.08 μB, the antiferromagnetic component of a canted Fe moment, at 4.2 K, by neutron diffraction, on a single crystal (Paixao et al., Physical Review B, 1997).", "An ordered moment that is measured by neutrons includes the orbital part, and in an antiferromagnet is lowered by zero-point fluctuations of the spins, while a calculated one is the spin within a sphere.", "Measured: ordered moment 0.47 μB (single crystal, for U, polarized neutron diffraction in a magnetic field)."], "structure": {"cell": {"a": 8.767, "c": 4.975}, "sites": [["U", "2a", 0, 0, 0], ["Fe", "8f", 0.25, 0.25, 0.25], ["Al", "8i", 0.3443, 0, 0], ["Al", "8j", 0.278, 0.5, 0]], "relaxed_in": "r²SCAN", "starting_structure": "a calculated one from the Materials Project"}, "ground_state": {"method": "r²SCAN", "program": "dft", "energy_above_hull_meV_per_atom": 0}, "notes_on_the_results": {"notes": ["By their coarse meshes of k-points, the list's energies can be several meV off.", "The magnetic order is undecided, since most of the net moment is that of U spins, alone or in chains or layers, on which the other spins' couplings largely cancel, and no order was obtained that differs only in that these alternate. The values are for the one that ends lowest. Spins are parallel out to 2.49 Å, and opposed in half of the Fe–U pairs at 3.34 Å and in all of the Fe–Fe pairs at 4.38 Å.", "This is the lowest state found from 17 collinear starts. The list's distances and energies, per U or Fe atom, are from rougher runs with fewer k-points, on the structure relaxed from parallel spins. With the two compared states relaxed and with the full k-points, this state lies 28 meV per U or Fe atom below parallel spins. The list leaves out further states, from +21 up.", "In its magnetic order, a distortion strains the crystal by up to 0.9% and shifts atoms by up to 0.02 Å, which is averaged out in the structure that is given."]}}